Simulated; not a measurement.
{"formula": "CaBi2Se4", "space_group": "R-3m", "property": "large polarons", "method": {"name": "r²SCAN+rVV10, by Fröhlich's model and Feynman's solution of it, from the band masses, the Born charges and the vibrations at Γ, with the response to a field in r²SCAN", "program": "dft", "known_error": "In our tests on six simple semiconductors and halides, the electrons' coupling lay within 20% of the value that follows from measurements in five (listed by Devreese, arXiv:cond-mat/0004497) and was half of it in CuCl (whose measured phonon we took from memory), and holes, edges of d or f bands and compounds of Pb, Bi or Po weren't tested."}, "notes": ["Spin–orbit coupling is left out. Where an edge is made of the levels of Bi or Se, other than s levels, it can change that carrier's mass severalfold, and the other values change with the mass.", "Masses are in electron masses, at the polar phonons' energy from each band edge, and α is the Fröhlich coupling. The model leaves out short-range forces, which can trap a carrier whatever its α.", "The remaining notes are on the crystal's structure and ground state.", "The ground state's two gaps alone don't show whether spin–orbit coupling has inverted the bands.", "Without spin–orbit coupling, the gap in r²SCAN+rVV10 of a compound of Pb, Bi or Po can be far wider than the real one, as it is in PbTe and Bi₂Te₃.", "With spin–orbit coupling a gap in r²SCAN+rVV10 is usually too narrow, unless the bands are inverted, so it needn't be nearer the real one than the gap without."], "caution": "Some of these results are doubtful; see the notes after them.", "values": {"electron_frohlich_coupling": 0.824, "electron_polaron_binding_meV": 16, "electron_polaron_mass_m_e": 0.25, "hole_frohlich_coupling": 1.17, "hole_polaron_binding_meV": 23, "hole_polaron_mass_m_e": 0.57, "mean_longitudinal_polar_phonon_meV": 19}, "structure": {"cell": {"a": 4.159, "c": 39.674}, "sites": [["Ca", "3a", 0, 0, 0], ["Bi", "6c", 0, 0, 0.4257], ["Se", "6c", 0, 0, 0.131], ["Se", "6c", 0, 0, 0.2906]], "relaxed_in": "r²SCAN+rVV10", "starting_structure": "a calculated one from the Alexandria database"}, "ground_state": {"method": "r²SCAN+rVV10", "program": "dft", "energy_above_hull_meV_per_atom": 19, "magnetic_order": "none"}, "notes_on_the_results": {"notes": ["ε∞ is 10.39 and ε₀ is 33.3, and 1/ε∞ − 1/ε₀, as a mean over directions, is 0.0636. The longitudinal polar modes that screen most lie between 10 and 30 meV.", "Electrons, at Γ: the conductivity mass is 0.21, and α uses ⟨√m⟩² = 0.24. Summed over the polar modes, α is 0.82, and with a mean phonon of 19 meV the length √(ħ/2mω) is 28.8 Å. The polaron is bound by 16.2 meV, and its mass is 0.25. With the band's anisotropy, the coupling is taken to add to the polaron's mass as α = 0.98 would in a round band. By direction and band, the masses run from about 0.15 to 0.82 or more, so one mass stands for them only roughly.", "Holes, at Γ: the conductivity mass is 0.46, and α uses ⟨√m⟩² = 0.47. Summed over the polar modes, α is 1.17, and with a mean phonon of 19 meV the length √(ħ/2mω) is 20.5 Å. The polaron is bound by 23.1 meV, and its mass is 0.57.", "With so narrow a calculated gap, ε∞ and a light band's mass can be far off, and the polarons' values with them.", "Spin–orbit coupling more than halves the gap in r²SCAN+rVV10, so these values, which leave it out, may be far off."]}, "run_times": {"this_property": ["r²SCAN+rVV10 finite-difference Γ-point phonons with their ground state (7 atoms, 128 k-points): 33 s on 16 vCPUs (AMD EPYC).", "r²SCAN DFPT permittivity and Born charges with their ground state (7 atoms, 128 k-points, 432-point k-mesh for the density and further k-points of its own for the field's response): 45 s on 16 vCPUs (AMD EPYC).", "r²SCAN+rVV10 single point with band energies (7 atoms, 64 k-points, bands at 56 k-points): 13 s on 4 vCPUs (AMD EPYC).", "Together these used 22 vCPU-minutes."]}}